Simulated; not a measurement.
{"formula": "Sc2RuAu", "space_group": "P4/mmm", "property": "optical response and colour of a metal", "method": {"name": "r²SCAN", "program": "dft", "known_error": "In our tests on 21 metals, its reflectance near 633 nm missed the measured one by 4 percentage points in the median, but by 19 to 28 in copper, TiN and AuAl₂, and in an earlier test by 38 in VN."}, "notes": ["The spectrum is that of independent particles, without local fields or spin–orbit coupling. The free electrons' damping isn't calculated, but taken as 0.1 eV. The transitions between bands are smeared by 0.1 eV, and their lifetimes, which would smooth peaks and dips, are left out.", "A reflectance is a flat surface's at normal incidence, and the colour is that of its mirror reflection in daylight. They and ε are means over polarisations. The film is free-standing and has that mean ε, and the sunlight is AM1.5G. The sphere is far smaller than the wavelength, and a value for a range is a mean over photon energy.", "r²SCAN puts the filled d bands of Au too high, so any transitions from them begin too low, in a true metal by some tenths of an eV.", "The lowest plasmon is taken as the first energy at which ε₁ rises through zero with an ε₂ under 2, or under 5 if that zero is sharp. The strongest peak of energy loss can lie far higher. Over 8 eV ε₁ often grazes zero, so the plasmon can be many eV wide, and another zero could have counted. Its energy hasn't been tested against measurement."], "values": {"unscreened_plasma_energy_of_free_electrons_eV": 5.55, "least_unscreened_plasma_energy_over_polarisations_eV": 4.7, "polarisation_of_plasmon_and_onset": "along c", "lowest_plasmon_eV": 11.8, "interband_onset_eV": null, "reflectance_percent": {"450 nm": 41, "550 nm": 45, "633 nm": 55, "650 nm": 56}, "permittivity_at_633_nm": {"ε1": -1.5, "ε2": 14}, "interband_ε2": {"0.5 eV": 35, "0.75 eV": 18, "1 eV": 20, "1.25 eV": 21, "1.5 eV": 17, "2 eV": 13, "3 eV": 12, "5 eV": 9.9}, "plasmonic_quality_−ε1/ε2_at_633_nm": 0.11, "colour_CIELAB": {"L*": 74, "a*": 7, "b*": 6, "C*": 9}, "sunlight_absorbed_by_an_opaque_piece_percent": 41, "daylight_through_a_10_nm_film_percent": 34, "width_of_hyperbolic_range_eV": 0.0, "absorption_of_a_small_sphere_in_water_um2_per_um3": {"400 to 700 nm": 19, "700 to 1350 nm": 5.3}, "mean_interband_ε2_from_800_to_2500_nm": 20}, "structure": {"cell": {"a": 3.27, "c": 6.651}, "sites": [["Sc", "2g", 0, 0, 0.2302], ["Ru", "1c", 0.5, 0.5, 0], ["Au", "1d", 0.5, 0.5, 0.5]], "relaxed_in": "r²SCAN", "starting_structure": "a calculated one from the Alexandria database"}, "ground_state": {"method": "r²SCAN", "program": "dft", "energy_above_hull_meV_per_atom": 0, "magnetic_order": "none"}, "notes_on_the_results": {"notes": ["The free electrons' plasma energy is 5.55 eV (4.7 across c and 6.9 along c). The plasmon is given for light polarised along c, where the crystal conducts best. That polarisation's ε₁ first rises through zero at 2.38 eV, but with an ε₂ of 5.0 that is too damped to count as a plasmon. With such a loss a zero counts only if its width is under a fifth of its energy, and this one's width is 0.69 eV. The lowest zero that is sharp, or has little loss, is the plasmon at 11.80 eV.", "Up to 8 eV, the mean ε₂ of the transitions between bands has a local peak of 17 at 4.1 eV. For light polarised along c, the ε₂ of the transitions between bands is already over 1 at 0.3 eV, the lowest energy that is looked at, so no onset is given. A clear window, in which it stays under 1 just above the plasmon, is looked for only where the plasmon lies under 5 eV.", "At 633 nm, by axis, ε is 0.98 + 18i across c and −6.4 + 6.1i along c. Depending on the polarisation, it reflects 51% across c and 63% along c, a contrast of 13 points by the unrounded values.", "Between 0.5 and 5 eV, a small sphere of it in water absorbs with its most prominent peak at 2.21 eV, where its cross-section for each volume is 24 μm² per μm³ and ε is −2.6 + 5.1i for the polarisation that absorbs most. By 5 eV that cross-section has risen further, to 54. The sphere's plasmon needs ε₁ near −3.5 and a small ε₂.", "From 1.62 eV to 2.38 eV, ε₁ is negative for one polarisation and positive for another, and that is the widest of several such stretches. But to count as hyperbolic it has to be larger in size than ε₂ in both, and no such range is 0.05 eV wide. Within that stretch it comes nearest at 2.32 eV, where ε is 2.9 + 15i across c and −0.94 + 4.9i along c."]}, "run_times": {"this_property": ["r²SCAN single point with independent-particle optics (4 atoms, 800 k-points, 37 empty bands, k·p interpolation between the k-points): 12 min on 4 vCPUs (AMD EPYC)."]}}